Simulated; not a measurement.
{"formula": "Li3CrO4Cl", "space_group": "P4/nmm", "property": "orbital make-up of the electronic states", "method": {"name": "r²SCAN, with Löwdin's projections of the states", "program": "our DFT code", "known_error": "In our tests on 61 crystals, our DFT code and VASP agreed within 0.05 eV on a centre and 1 point on a share nine times in ten, but another choice of orbitals often changes a share by 10 to 60% of itself, and typically moves a centre by 0.1 eV, or by 0.3 for an early metal's d and 0.7 for a metal's p."}, "notes": ["Our DFT code projects the states on free atoms' orbitals, made orthogonal by Löwdin's method, and our own script averages over energy, so counts and shares are approximate.", "A shell's centre is the mean energy of the middle 80% of its filled states, over all its element's atoms, and its marks are the means around their 10% and 90% points. Its count includes its share of the bonds, so a formally empty shell has one too.", "What a shell has below the lowest energy that is counted, as in the 2s bands of N, O and F, is left out, so its count can be short.", "Energies are from the valence-band top, and states are counted down to −12 eV. A shell may have gaps between its marks, so its centre is a mean and needn't be a level. Weight in a distant band can pull a mark far out, and the centre too.", "The shares of the highest filled and the lowest empty state are means over any states that are degenerate with them. Those within 0.3 eV can differ, since a flatter band nearby can outweigh that state.", "The rest of the states lies in shells that aren't named, such as most elements' outer s, or in no orbital, as between the atoms. Most metals' empty p shells aren't projected on, so their neighbours' counts and shares take in part of that weight.", "The remaining notes are on the crystal's structure and ground state.", "In a chromate or an alkali metal's vanadate, the gap in r²SCAN can be too wide, as four were by 15 to 23% in our tests."], "values": {"filled_shells": {"Cr 3d": {"electrons_per_atom": 3.9, "centre_eV": -3.61, "lower_mark_eV": -4.2, "upper_mark_eV": -2.7}, "Cl 3p": {"electrons_per_atom": 5.7, "centre_eV": -1.18, "lower_mark_eV": -2.8, "upper_mark_eV": -0.4}, "O 2p": {"electrons_per_atom": 4.8, "centre_eV": -1.99, "lower_mark_eV": -3.9, "upper_mark_eV": -0.3}}, "shares_within_0.3_eV_of_the_valence_band_top_percent": {"O 2p": 89, "Cl 3p": 10, "the rest": 1}, "shares_within_0.3_eV_of_the_conduction_band_bottom_percent": {"Cr 3d": 55, "O 2p": 36, "the rest": 9}, "shares_of_the_highest_filled_state_percent": {"O 2p": 99, "the rest": 1}, "shares_of_the_lowest_empty_state_percent": {"Cr 3d": 56, "O 2p": 33, "the rest": 11}}, "structure": {"origin_choice": 2, "cell": {"a": 6.71, "c": 4.783}, "sites": [["Li", "2c", 0.25, 0.25, 0.3452], ["Li", "4d", 0, 0, 0], ["Cr", "2b", 0.75, 0.25, 0.5], ["Cl", "2c", 0.25, 0.25, 0.8252], ["O", "8i", 0.25, 0.5548, 0.2924]], "relaxed_in": "r²SCAN", "starting_structure": "a calculated one from the Materials Project"}, "ground_state": {"method": "r²SCAN", "program": "our DFT code", "energy_above_hull_meV_per_atom": 15, "magnetic_order": "none"}, "run_times": {"this_property": ["Our DFT code, r²SCAN single point with density of states (18 atoms, 96 k-points, 972-point k-mesh for the density of states): 18 s on 16 vCPUs (Intel Xeon)."]}}